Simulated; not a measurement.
{"formula": "Ca2Ag5F12", "space_group": "P-1", "property": "relaxed structure and formation energy", "method": {"name": "r²SCAN", "program": "dft", "known_error": "On oxides and halides in our tests, it missed measured formation enthalpies by 0.07 eV per atom and volumes by 1% on average. Its competing phases and elements may have used any of our builds. Put on one zero, their energies agreed within 0.13 meV per atom in nine of ten, but about one magnetic run in fifty ended in another state."}, "notes": ["DFT took every step of the relaxation. No distortion of lower symmetry was looked for, except any that an order of spins or orbitals brings, so the crystal may be unstable against one.", "The hull is built from a list of measured and predicted phases of these elements, in the same method. Most of those were relaxed by a learned potential and then loosely by DFT, which in a few left the potential's cell as it was.", "In our tests the cohesive energies of 22 transition metals missed by 0.4 eV per atom on average, and a compound carries its elements' errors in proportion.", "A label such as Ag1 counts that element's sites, in the structure's order.", "The formation energy is relative to fcc Ag, fcc Ca and F₂ molecules.", "Our list of phases has no other structure of this formula, so none was compared.", "r²SCAN can choose the wrong magnetic order, or give one to a crystal that really has none."], "caution": "Some of these results are doubtful; see the notes after them.", "structure": {"cell": {"a": 6.618, "b": 6.934, "c": 7.202, "alpha": 90.57, "beta": 113.52, "gamma": 114.32}, "sites": [["Ag", "1a", 0, 0, 0], ["Ag", "2i", 0.3271, 0.9497, 0.7374], ["Ag", "2i", 0.4389, 0.4347, 0.6868], ["Ca", "2i", 0.0426, 0.6093, 0.2542], ["F", "2i", 0.0597, 0.3425, 0.4608], ["F", "2i", 0.0976, 0.1278, 0.7669], ["F", "2i", 0.1807, 0.4297, 0.1061], ["F", "2i", 0.2619, 0.8816, 0.1085], ["F", "2i", 0.3655, 0.6344, 0.8408], ["F", "2i", 0.4668, 0.7481, 0.4714]], "relaxed_in": "r²SCAN", "before_relaxation": {"source": "a calculated one from the Alexandria database", "space_group": "C2/m", "cell": {"a": 12.217, "b": 6.951, "c": 7.705, "beta": 108.53}, "sites": [["Ag", "2a", 0, 0, 0], ["Ag", "4i", 0.2621, 0, 0.5401], ["Ag", "4i", 0.3111, 0, 0.0818], ["Ca", "4h", 0, 0.2485, 0.5], ["F", "4i", 0.0488, 0, 0.3554], ["F", "4i", 0.4883, 0, 0.68], ["F", "8j", 0.1228, 0.1998, 0.9895], ["F", "8j", 0.1958, 0.2694, 0.6389]]}}, "values": {"formation_energy_eV_per_atom": -2.157, "energy_above_hull_meV_per_atom": 67, "cohesive_energy_eV_per_atom": 3.69, "band_gap_eV": 0.47, "gap_is_direct": false, "least_direct_gap_eV": 0.57, "density_g_per_cm3": 5.21, "volume_Å3_per_atom": 14.21, "magnetic_order": "ferrimagnetic", "kind_of_order_is_decided_in_this_method": false, "net_moment_μB_per_formula_unit": 1.0, "dimensions_of_bonding": 3, "is_polar": false, "nearest_neighbours_Å": {"Ag–F": 2.08, "Ca–F": 2.28}, "neighbours": {"Ag1": "6 F (2 at 2.10, 2 at 2.11 and 2 at 2.68 Å)", "Ag2": "7 F (4 at 2.22 to 2.40 and 3 at 2.80 to 2.98 Å) and 1 Ag at 3.19 Å [2 more F at 3.43 to 3.46 Å]", "Ag3": "6 F (4 at 2.08 to 2.18 and 2 at 2.66 to 2.67 Å) and 2 Ag at 3.15 and 3.19 Å", "Ca": "8 F at 2.28 to 2.46 Å", "F1": "2 Ag at 2.18 and 2.33 Å and 2 Ca at 2.40 and 2.46 Å", "F2": "3 Ag (1 at 2.11, 1 at 2.38 and 1 at 2.66 Å) and 1 Ca at 2.34 Å", "F3": "2 Ag at 2.11 and 2.68 Å and 2 Ca at 2.28 and 2.36 Å", "F4": "3 Ag (1 at 2.10, 1 at 2.22 and 1 at 2.89 Å) and 1 Ca at 2.40 Å", "F5": "2 Ag at 2.08 and 2.40 Å and 1 Ca at 2.32 Å", "F6": "3 Ag (1 at 2.12, 1 at 2.67 and 1 at 2.80 Å) and 1 Ca at 2.34 Å"}, "shortest_distances_of_other_pairs_Å": {"Ag–Ca": 3.27, "Ca–Ca": 3.68}, "lowest_mixture_of_other_formulas": [{"formula": "CaAgF4", "space_group": "I4/mcm", "share_of_atoms": 0.632, "formation_energy_eV_per_atom": -2.798, "structure_is_by_analogy": true}, {"formula": "Ag3F4", "space_group": "I-42d", "share_of_atoms": 0.368, "formation_energy_eV_per_atom": -1.241, "structure_is_by_analogy": true}], "energy_above_that_mixture_meV_per_atom": 67}, "notes_on_the_results": {"notes": ["As its structure relaxed, its spins took another pattern, or gathered on other atoms, than in any order that was first compared. In most such crystals with a gap, another of our runs found a state with parallel spins that lay nearly as low, or lower. So its lead over parallel spins may not measure their coupling, and the kind of order isn't decided.", "The crystal's relaxation began in space group C2/m with 19 atoms in the primitive cell, and didn't keep that symmetry.", "Through its 6 F, Ag1 shares faces with 2 Ca, edges with 2 Ag, and corners with 6 Ag (Ag–F–Ag 109 to 146°) and 2 Ca. Through its 7 F, Ag2 shares edges with 5 Ag and 3 Ca, and corners with 4 Ag and 2 Ca. Through its 6 F, Ag3 shares a face with 1 Ca, edges with 3 Ag and 2 Ca, and corners with 5 Ag (Ag–F–Ag 109 to 170°) and 1 Ca. Through its 8 F, Ca shares faces with 2 Ag, edges with 5 Ag and 2 Ca, and corners with 4 Ag.", "Started from a learned potential's guess instead, DFT relaxes the crystal into another form, which isn't clearly lower.", "Against the structure on which the magnetic orders were first compared, the lowest one's relaxation strains the crystal by up to 9.3% and shifts atoms by up to 1.44 Å.", "Both edges of the gap belong to the majority spin. Its gap is called direct or indirect in the zone of the magnetic cell, which is twice as large as the crystal's primitive cell and folds its bands.", "Without a U, the gap in r²SCAN of a compound with moments on an open d shell can be several times too narrow."]}, "run_times": {"relaxation_and_ground_state": ["The learned potential PET-MAD, first guess at the structure, which DFT may not use (19 atoms): 15 s on 4 vCPUs (AMD EPYC).", "r²SCAN single point, 6 runs (19 atoms): from 18 s (105 k-points, light settings) to 25 s (48 k-points, spin-polarised) on 4 vCPUs (AMD EPYC), summing to 2.1 min.", "r²SCAN single point, 62 runs (spin-polarised): from 9 s (19 atoms, 144 k-points, light settings) to 2.5 min (38 atoms, 168 k-points) on 16 vCPUs, summing to 28 min.", "r²SCAN relaxation, 16 runs (spin-polarised): from 11 s (19 atoms, 48 k-points, 2 steps) to 5.2 min (38 atoms, 45 k-points, 27 steps) on 16 vCPUs (AMD EPYC), summing to 22 min.", "r²SCAN single point (19 atoms, 100 k-points, spin-polarised, light settings): 2.1 min on 16 vCPUs (AMD EPYC).", "r²SCAN single point with band energies, 2 runs (38 atoms, 192 k-points, spin-polarised): 2.8 min (bands at 66 k-points) and 4.1 min (bands at 154 k-points) on 16 vCPUs (AMD EPYC).", "Together these used 16 vCPU-hours."]}}